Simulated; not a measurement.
{"material": "amorphous Ta₇₇Si₂₃ oxide", "family": "optical oxide films and glasses", "design": {"base": "Ta", "second": "Si", "second_percent": 23, "third": null, "third_percent": 0, "fourth": null, "fourth_percent": 0}, "nominal_atomic_percent": {"O": 70.46, "Si": 6.79, "Ta": 22.75}, "method": "One cell of this glass, which learned potentials quenched from the melt and DFT then relaxed. One cell's values scatter about the glass's. Springs kept the hot anions from pairing. So fast a quench leaves more disorder than a real glass has, and the composition may really crystallise or unmix. VASP then calculated the cells in r²SCAN+rVV10 at one k-point, without spin. A cell counts as relaxed if no force is over 0.15 eV/Å. A learned potential proposes how the ions follow a strain or a field, and directions in which it slides are pinned. That can leave one cell's modulus a fifth too high. The moduli are Voigt's averages, an upper bound. Neighbours are counted within 1.32 times the cation's usual distance to its three nearest anions, and their means are over the cations. The mean bond length averages each kind of bond's median. The formation energy is from the elements' crystals and molecules, whose runs had their own cutoff and k-meshes, with no correction. The electrons' responses are plain r²SCAN's. The spectrum is of independent electrons on a finer mesh, with the empty bands raised by HSE06's shift. Tauc's line is fitted where α is 30,000 to 200,000 per cm, and no gap is given where it ends well below the cells' lowest transitions. The index is at 633 nm, from ε∞ in a finite field, with that spectrum's dispersion.", "check_against_measurements": {"summary": "Against measurements on dense films and bulk glasses of oxides and oxynitrides, this method's mean error, and its root-mean-square error in a change, were: density 1% low and 5% (45 cases); Young's modulus 18% low and 21% (29 cases); index 1% high and 3% (34 cases); dielectric constant κ 3% low and 37% (76 cases); Tauc gap 13% low and 23% (31 cases, and 1 with no value). Over amorphous materials of all sorts, they were 1% high and 2% for 50 bond lengths, and 1% high and 13% for 53 coordination numbers. No formation energy or thermal conductivity was compared.", "properties": {"density": {"bar": "met", "least_change_taken_as_resolved": "12%"}, "Young's modulus": {"bar": "missed, with an error in a change of 21% (23% among films), against a bar of 11% and 64% for predicting no change", "least_change_taken_as_resolved": "26%"}, "refractive index": {"bar": "missed, with an error in a change of 4.1% among films, against a bar of 3.5% and 19% for predicting no change", "least_change_taken_as_resolved": "7%"}, "dielectric constant κ": {"bar": "missed, with an error in a change of 37% (45% among films), against a bar of 15% and 90% for predicting no change", "least_change_taken_as_resolved": "57%"}, "Tauc gap": {"bar": "missed, with an error in a change of 23%, against a bar of 9% and 39% for predicting no change", "least_change_taken_as_resolved": "26%"}, "mean bond length": {"bar": "missed, with an error in a change of 2.7% among films, against a bar of 2% and 22% for predicting no change", "least_change_taken_as_resolved": "4%"}, "mean coordination number": {"bar": "missed, with an error in a change of 13% (15% among films), against a bar of 10% and 69% for predicting no change", "least_change_taken_as_resolved": "17%"}}}, "atoms_in_the_cell": {"O": 69, "Si": 7, "Ta": 22}, "density_g_per_cm3": 6.02, "youngs_modulus_gpa": 77.021, "mean_coordination": 5.034, "mean_bond_length_angstrom": 1.874, "formation_energy_ev_per_atom": -3.0, "static_dielectric_constant": 12.425, "refractive_index": 1.916, "tauc_gap_ev": 4.781, "bulk_modulus_gpa": 54.089, "shear_modulus_gpa": 30.499, "electronic_dielectric_constant": 3.541, "hse06_gap_between_levels_at_gamma_ev": 4.495, "failures": [], "structure_from_the_learned_potential": {"cubic_cell_side_angstrom": 11.372, "positions_angstrom": {"O": [[6.674, 10.892, 7.76], [5.234, 8.936, 8.883], [7.337, 4.628, 5.975], [7.639, 1.996, 6.591], [4.726, 10.729, 3.538], [6.497, 1.514, 4.367], [11.185, 4.787, 0.411], [8.743, 0.083, 5.467], [9.616, 2.707, 9.996], [5.155, 5.858, 9.693], [9.251, 2.875, 4.739], [4.618, 3.273, 3.763], [5.012, 1.305, 1.848], [1.146, 5.345, 2.644], [8.32, 7.35, 6.728], [3.853, 1.811, 10.899], [6.111, 8.632, 2.826], [11.159, 7.991, 2.831], [2.379, 6.955, 4.293], [2.12, 7.693, 1.669], [3.65, 5.66, 2.341], [9.81, 0.61, 7.891], [5.874, 0.071, 10.603], [10.594, 6.118, 6.649], [10.268, 3.465, 7.2], [1.99, 9.532, 4.105], [6.136, 3.101, 10.088], [7.07, 8.714, 10.859], [2.914, 10.141, 6.493], [11.268, 10.853, 3.356], [7.884, 7.075, 4.239], [8.94, 0.949, 2.803], [10.162, 5.301, 9.106], [2.525, 10.118, 1.527], [8.367, 7.377, 1.463], [6.663, 10.004, 5.031], [2.846, 10.27, 10.302], [9.834, 5.636, 3.02], [4.81, 8.73, 0.574], [7.52, 1.66, 0.717], [3.799, 3.823, 7.686], [4.807, 0.612, 5.919], [8.455, 10.495, 9.578], [1.704, 2.08, 8.887], [11.071, 10.721, 9.778], [4.5, 8.487, 4.988], [5.673, 6.764, 7.205], [1.191, 0.793, 11.255], [10.016, 9.32, 7.829], [9.525, 3.189, 1.367], [7.141, 4.068, 3.132], [1.072, 4.711, 7.948], [11.174, 1.244, 5.534], [3.099, 7.542, 10.082], [5.963, 6.146, 1.12], [9.754, 8.828, 4.858], [8.746, 9.525, 2.681], [2.703, 1.284, 3.692], [3.099, 7.429, 7.232], [5.589, 5.901, 4.34], [3.719, 0.45, 8.37], [7.923, 5.088, 10.86], [0.045, 9.895, 0.834], [2.394, 1.432, 6.342], [9.982, 0.671, 0.47], [1.598, 3.612, 5.485], [5.399, 3.737, 1.0], [0.282, 2.808, 3.132], [0.708, 8.287, 6.222]], "Si": [[11.257, 11.217, 11.316], [10.872, 4.931, 7.694], [5.445, 9.398, 4.103], [2.311, 6.455, 2.767], [9.841, 10.624, 8.773], [9.025, 1.632, 1.313], [3.428, 0.239, 6.808]], "Ta": [[4.342, 7.313, 8.584], [4.593, 1.236, 3.628], [6.914, 6.453, 5.844], [6.776, 0.228, 6.075], [9.633, 1.846, 6.507], [10.223, 8.017, 6.494], [7.477, 3.195, 4.713], [2.555, 8.426, 5.575], [9.477, 10.785, 3.779], [6.606, 10.098, 9.606], [10.965, 4.396, 2.245], [6.091, 4.804, 10.882], [1.224, 2.071, 4.59], [9.294, 7.573, 3.105], [1.027, 9.441, 2.493], [2.189, 3.243, 7.426], [6.565, 7.929, 1.153], [9.684, 4.311, 10.647], [5.241, 4.81, 2.901], [3.061, 8.857, 0.152], [2.633, 0.822, 9.977], [5.72, 1.839, 0.144]]}}, "structure_relaxed_by_dft": {"cubic_cell_side_angstrom": 11.336, "positions_angstrom": {"O": [[6.658, 10.81, 7.714], [5.177, 8.884, 8.851], [7.314, 4.661, 5.978], [7.608, 2.01, 6.589], [4.703, 10.676, 3.537], [6.476, 1.517, 4.36], [11.179, 4.774, 0.422], [8.73, 0.126, 5.474], [9.647, 2.685, 9.928], [5.098, 5.841, 9.694], [9.229, 2.897, 4.74], [4.607, 3.253, 3.744], [5.011, 1.269, 1.832], [1.139, 5.32, 2.683], [8.25, 7.391, 6.707], [3.81, 1.839, 10.88], [6.083, 8.575, 2.816], [11.141, 7.947, 2.845], [2.422, 6.943, 4.277], [2.104, 7.667, 1.672], [3.637, 5.62, 2.295], [9.779, 0.63, 7.895], [5.824, 0.043, 10.562], [10.517, 6.113, 6.619], [10.281, 3.478, 7.179], [2.005, 9.528, 4.119], [6.101, 3.072, 10.024], [7.046, 8.645, 10.797], [2.912, 10.095, 6.505], [11.225, 10.845, 3.348], [7.867, 7.062, 4.223], [8.878, 0.956, 2.816], [10.196, 5.306, 9.104], [2.543, 10.088, 1.561], [8.364, 7.332, 1.424], [6.719, 10.001, 4.954], [2.818, 10.264, 10.293], [9.787, 5.612, 3.02], [4.783, 8.656, 0.558], [7.491, 1.642, 0.69], [3.841, 3.804, 7.583], [4.791, 0.604, 5.904], [8.423, 10.462, 9.565], [1.69, 2.123, 8.838], [11.057, 10.69, 9.758], [4.557, 8.454, 5.039], [5.611, 6.713, 7.208], [1.165, 0.847, 11.247], [9.998, 9.312, 7.807], [9.48, 3.181, 1.345], [7.138, 4.06, 3.118], [1.121, 4.76, 7.869], [11.138, 1.213, 5.532], [3.005, 7.514, 10.052], [5.969, 6.093, 1.131], [9.707, 8.842, 4.828], [8.704, 9.497, 2.638], [2.69, 1.26, 3.655], [3.043, 7.365, 7.21], [5.572, 5.885, 4.304], [3.705, 0.461, 8.362], [7.912, 5.052, 10.794], [0.084, 9.855, 0.832], [2.376, 1.418, 6.319], [9.932, 0.65, 0.488], [1.597, 3.6, 5.429], [5.403, 3.694, 0.998], [0.26, 2.761, 3.114], [0.694, 8.265, 6.175]], "Si": [[11.224, 11.192, 11.299], [10.866, 4.947, 7.67], [5.459, 9.367, 4.096], [2.313, 6.424, 2.759], [9.812, 10.604, 8.766], [8.977, 1.621, 1.323], [3.422, 0.238, 6.8]], "Ta": [[4.275, 7.263, 8.587], [4.585, 1.223, 3.61], [6.836, 6.473, 5.824], [6.763, 0.246, 6.048], [9.615, 1.858, 6.501], [10.161, 8.013, 6.471], [7.446, 3.215, 4.728], [2.557, 8.393, 5.584], [9.427, 10.739, 3.781], [6.573, 10.041, 9.555], [10.929, 4.371, 2.248], [6.078, 4.773, 10.841], [1.216, 2.032, 4.565], [9.267, 7.548, 3.079], [1.033, 9.419, 2.516], [2.206, 3.26, 7.357], [6.555, 7.89, 1.138], [9.68, 4.278, 10.618], [5.241, 4.783, 2.857], [3.024, 8.827, 0.157], [2.593, 0.853, 9.948], [5.692, 1.809, 0.112]]}}, "run_times": ["melt and quench on the learned potential PET-MAD-S 1.6 (with VASP's single points, to correct its pressure), 3 runs (98 to 102 atoms): 12,726 to 13,471 s each on 4 vCPUs (AMD EPYC).", "r²SCAN+rVV10 relaxation in VASP, 6 runs (98 to 102 atoms): 336 to 1,389 s each on 16 vCPUs (AMD EPYC, Intel Xeon).", "r²SCAN response to a field in VASP, 4 runs (98 to 102 atoms): 1,606 to 3,065 s each on 16 vCPUs (AMD EPYC, Intel Xeon).", "r²SCAN response to a field in VASP (again, by damped steps, as the Born charges had missed their sum rule), 2 runs (98 atoms): 2,196 to 5,161 s each on 16 vCPUs (AMD EPYC, Intel Xeon).", "r²SCAN+rVV10 force constants in VASP, 4 runs (98 to 102 atoms): 528 to 658 s each on 16 vCPUs (AMD EPYC, Intel Xeon).", "r²SCAN+rVV10 elastic constants in VASP, 6 runs (98 to 102 atoms): 761 to 1,243 s each on 16 vCPUs (AMD EPYC, Intel Xeon).", "HSE06 levels in VASP, 4 runs (98 to 102 atoms): 198 to 298 s each on 16 vCPUs (AMD EPYC, Intel Xeon).", "r²SCAN optical spectrum in VASP, 4 runs (98 to 102 atoms): 565 to 1,127 s each on 16 vCPUs (AMD EPYC, Intel Xeon).", "melt and quench on the learned potential PET-MAD-S 1.6, 3 runs (98 to 102 atoms): 3,609 to 7,725 s each on 4 vCPUs (AMD EPYC, Intel Xeon)."]}